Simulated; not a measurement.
{"series": "Polycrystalline lines with a 1 nm liner, in a trench 20 nm wide", "what_changes": "the conductor", "about": "These values are gathered from the members' own records, and the series may have further members that aren't given here. A pair of members is compared in the methods that have both. The methods disagree on it if two put it in opposite orders, each by more than any stated margin, and it's otherwise too close to tell if one is within that margin. Signs are counted likewise. A percentage is null where the mean size is within the margin. Agreement between methods doesn't show that they're right.", "quantities": [{"quantity": "the resistance at 295 K, in Ω/µm", "methods_and_checks": ["The line is assumed, and isn't taken from a real process. It fills a rectangular trench twice as deep as it's wide, at 295 K. Any liner covers both sides and the floor, and carries no current. The conductor is pure and fully ordered. Its grains are randomly oriented, each fills the whole section, and they meet on flat boundaries at right angles to the line. Unless stated, a grain is as long as the conductor is wide, and all four walls scatter every electron diffusely. What liner a conductor really needs isn't calculated. Plane-wave PAW DFT, in the named functionals, of which only one marked SOC has spin–orbit coupling. Each functional that has a value relaxed the perfect crystal at 0 K, without spin–orbit coupling, and the linearised Boltzmann equation was solved with its harmonic phonons and their couplings. That leaves out thermal expansion, anharmonicity, point defects, and scattering by other electrons or by spins. The main method is r²SCAN. The program warns that its PAW datasets aren't fitted to LAK, but in five crystals ones made in the run, with relaxed cores, changed that bulk resistivity by under 0.3%. The section was then solved on the bulk's Fermi surface in the relaxation-time approximation, with each state's transport time from the nearest patch of that solution. Resistivities are averaged over 192 orientations, as for long grains in series. Surface states, confinement and changes of width along the line are left out, so a conductor under 5 nm wide gets no value. A boundary's specific resistance is from its Landauer transmission at 300 K in the same functional, less the perfect crystals' ballistic resistance, on a structure that the main method relaxed at its own lattice from learned potentials' proposals. The mean is over clean, asymmetric, high-angle boundaries, drawn at random from those that fit a small cell. So it has no twin, low-angle boundary or impurity, unlike a real line's. The search may have missed a boundary's lowest form. All methods share a conductor's boundaries, so their agreement leaves out that sample's error. That mean, divided by the grains' length, is added to the single crystals' resistivity, by Matthiessen's rule. The resistance is that sum divided by the conductor's area inside any liner. Nothing is fitted to a measurement. In a test of that rule, free electrons with four metals' paths were traced through planes of the same transmission in a 12 nm trench. The lines came out about 3 to 13% over the sum if the planes passed all angles alike, most of all copper's, and 8 to 13% under it if they were smooth thin barriers, which reflect more at grazing angles. No whole line was compared with a measurement. Its parts' methods were, on some conductors, and their errors carry over, not necessarily alike in each conductor. On the bulk: This method passed its lab check on elemental metals. At room temperature the main method differed from the measured phonon-limited resistivities of 7 nonmagnetic cubic metals by 8% on average (6 too low), and gave no value for one hexagonal one. In the one magnet, whose scattering by spins it leaves out, it was 55% too low. It differed from less certain values for Ru by 13% on average (all too low). On the diffuse walls: This model passed its lab check on elemental metals' films. With diffuse faces the main method differed from 16 measured rises in resistivity of thin single-crystal films, of 6 elemental metals and nearly all from one laboratory, by 39% on average (12 too low), where our limit for passing is 50%, and gave about half of the one magnet's. It differed from 12 less certain values by a factor of 1.5 on average. An earlier study of this model missed a stricter limit on more films. Lines are unchecked. No compound has a firm check. On the elements' general boundaries: This method missed its lab check. As a share of what measured polycrystals show for each boundary crossed, which is itself uncertain by up to twofold, the median resistance of three to five clean general boundaries was about 110% in Al, 30% in Cu and 30% in Ni. Against less certain measurements it was about 110% in Ag, 50% in Au and 90% in Mo. In Zn the search gave too few boundaries to compare. Earlier studies by this method missed too, as real boundaries in bulk metals resisted more than the calculated ones. On the elements' coincidence boundaries: This method missed its lab check. As a share of what measured polycrystals show for each boundary crossed, which is itself uncertain by up to twofold, the median resistance of clean coincidence boundaries was about 90% in Al, 20% in Cu and 20% in Ni. Against less certain measurements it was about 50% in Au and 80% in Mo. Aluminium's coherent twin resisted 9 times as much as in its one measurement, in each of two programs. Earlier studies by this method missed too, as real boundaries in bulk metals resisted more than the calculated ones. On the compounds' bulk: This method missed its lab check. At room temperature the main method differed from the measured phonon-limited resistivities of 10 compounds by a factor of 1.6 on average (7 too low). Studies of one compound can differ by 70%. It differed from 16 less certain values, most of which include defects' resistance, by a factor of 1.9 on average (15 too low). On the compounds' boundaries: We found no usable measurement of the resistance of a boundary or fault in such a compound. On elemental metals' clean boundaries this method missed its lab check, as in earlier studies, since real polycrystals resisted up to several times as much. Copper's calculated boundaries resist several times less than measured polycrystals imply, and some other metals' came nearer, so a comparison may well favour copper. An equal error in two conductors wouldn't cancel. The most resistive members weigh most in the mean differences between methods."], "members": [{"member": "Cu (fcc)", "note": "Its 24 boundaries' mean has a standard error of 2.8%, which all methods share. If its boundaries resisted three times as much, r²SCAN would give 105. At 3 of its 24 boundaries, in one method or more, a crystal's potential in the slab strays from its bulk's by over 0.15 eV somewhere, so the slab may be too short. At 2 of its 24 boundaries the cell's grains are distorted to their middles, so a longer cell may give another value.", "r²SCAN": 75.1, "PBEsol": 74.2, "LAK": 79.5}, {"member": "Cu (fcc), with a 2 nm liner instead", "note": "Its 24 boundaries' mean has a standard error of 2.8%, which all methods share. If its boundaries resisted three times as much, r²SCAN would give 132. At 3 of its 24 boundaries, in one method or more, a crystal's potential in the slab strays from its bulk's by over 0.15 eV somewhere, so the slab may be too short. At 2 of its 24 boundaries the cell's grains are distorted to their middles, so a longer cell may give another value.", "r²SCAN": 92.7, "PBEsol": 91.6, "LAK": 98.1}, {"member": "Ag (fcc)", "note": "Its 5 boundaries' mean has a standard error of 5.1%, which all methods share. If its boundaries resisted three times as much, r²SCAN would give 114. At 1 of its 5 boundaries, in one method or more, a crystal's potential in the slab strays from its bulk's by over 0.15 eV somewhere, so the slab may be too short. At 1 of its 5 boundaries the cell's grains are distorted to their middles, so a longer cell may give another value.", "r²SCAN": 86.1, "PBEsol": 84.6, "LAK": 92.8}, {"member": "Al (fcc)", "note": "Its 14 boundaries' mean has a standard error of 2.6%, which all methods share. If its boundaries resisted three times as much, r²SCAN would give 149.", "r²SCAN": 89.8, "PBEsol": 87.1, "LAK": 91.7}, {"member": "Al3Sc (L12)", "note": "Its 24 boundaries' mean has a standard error of 1.5%, which all methods share. If its boundaries resisted three times as much, r²SCAN would give 601. At 2 of its 24 boundaries the cell's grains are distorted to their middles, so a longer cell may give another value.", "r²SCAN": 307.0, "PBEsol": 305.0, "LAK": 311.0}, {"member": "Au (fcc)", "note": "Its 5 boundaries' mean has a standard error of 7%, which all methods share. If its boundaries resisted three times as much, r²SCAN would give 144. The bulk's resistivity in LAK differs from r²SCAN's by +68%, and its volume by +10.0%. At 1 of its 5 boundaries, in one method or more, a crystal's potential in the slab strays from its bulk's by over 0.15 eV somewhere, so the slab may be too short.", "r²SCAN": 106.0, "PBEsol": 100.0, "LAK": 133.0, "PBEsol+SOC": 109.0}, {"member": "Co (hcp)"}, {"member": "CoAl (CsCl type)"}, {"member": "CoSi2 (fluorite)", "note": "Its 20 boundaries' mean has a standard error of 4%, which all methods share. If its boundaries resisted three times as much, r²SCAN would give 732. At 11 of its 20 boundaries, in one method or more, a crystal's potential in the slab strays from its bulk's by over 0.15 eV somewhere, so the slab may be too short. At 1 of its 20 boundaries one functional or more finds a lower state with magnetic moments, but the structure and the resistance have no spin. At 7 of its 20 boundaries the cell's grains are distorted to their middles, so a longer cell may give another value.", "r²SCAN": 360.0, "PBEsol": 352.0, "LAK": 391.0}, {"member": "CuAl2 (θ phase)", "note": "Its 18 boundaries' mean has a standard error of 6%, which all methods share. If its boundaries resisted three times as much, r²SCAN would give 336. At 3 of its 18 boundaries, in one method or more, a crystal's potential in the slab strays from its bulk's by over 0.15 eV somewhere, so the slab may be too short. At 1 of its 18 boundaries the cell's grains are distorted to their middles, so a longer cell may give another value.", "r²SCAN": 193.0, "PBEsol": 180.0, "LAK": 201.0}, {"member": "Ir (fcc)", "note": "Its 24 boundaries' mean has a standard error of 2%, which all methods share. If its boundaries resisted three times as much, r²SCAN would give 231. The bulk's resistivity in LAK differs from r²SCAN's by +36%, and its volume by +2.3%.", "r²SCAN": 134.0, "PBEsol": 127.0, "LAK": 160.0, "PBEsol+SOC": 140.0}, {"member": "IrAl (CsCl type)", "note": "Its 13 boundaries' mean has a standard error of 3.9%, which all methods share. If its boundaries resisted three times as much, r²SCAN would give 2170. The bulk's resistivity in PBEsol+SOC differs from r²SCAN's by +42%, and its volume by -0.4%. At 13 of its 13 boundaries, in one method or more, a crystal's potential in the slab strays from its bulk's by over 0.15 eV somewhere, so the slab may be too short. At 3 of its 13 boundaries, in one method or more, the sum over k-points may be over 5% off. At 1 of its 13 boundaries the cell's grains are distorted to their middles, so a longer cell may give another value.", "r²SCAN": 868.0, "PBEsol": 798.0, "LAK": 1030.0, "PBEsol+SOC": 900.0}, {"member": "Mo (bcc)", "note": "Its 24 boundaries' mean has a standard error of 1.2%, which all methods share. If its boundaries resisted three times as much, r²SCAN would give 331. At 4 of its 24 boundaries, in one method or more, a crystal's potential in the slab strays from its bulk's by over 0.15 eV somewhere, so the slab may be too short.", "r²SCAN": 184.0, "PBEsol": 177.0, "LAK": 208.0}, {"member": "MoSi2 (C11b)", "note": "Its 14 boundaries' mean has a standard error of 13%, which all methods share. If its boundaries resisted three times as much, r²SCAN would give 7810. At 5 of its 14 boundaries over a quarter of the channels find none across at the same wavevector of the cell, so boundaries with no short repeat may resist quite differently. At 14 of its 14 boundaries, in one method or more, a crystal has few channels. At 1 of its 14 boundaries, in one method or more, the sum over k-points may be over 5% off.", "r²SCAN": 2990.0, "PBEsol": 2490.0, "LAK": 3720.0}, {"member": "Ni (fcc)"}, {"member": "NiAl (CsCl type)", "note": "Its 24 boundaries' mean has a standard error of 3.2%, which all methods share. If its boundaries resisted three times as much, r²SCAN would give 301. At 10 of its 24 boundaries, in one method or more, a crystal's potential in the slab strays from its bulk's by over 0.15 eV somewhere, so the slab may be too short. At 6 of its 24 boundaries the cell's grains are distorted to their middles, so a longer cell may give another value.", "r²SCAN": 183.0, "PBEsol": 181.0, "LAK": 197.0}, {"member": "NiSi (MnP type)", "note": "Its 14 boundaries' mean has a standard error of 4.2%, which all methods share. If its boundaries resisted three times as much, r²SCAN would give 708. At 12 of its 14 boundaries, in one method or more, a crystal's potential in the slab strays from its bulk's by over 0.15 eV somewhere, so the slab may be too short. At 3 of its 14 boundaries the cell's grains are distorted to their middles, so a longer cell may give another value.", "r²SCAN": 369.0, "PBEsol": 356.0, "LAK": 391.0}, {"member": "NiSi2 (fluorite)", "note": "Its 12 boundaries' mean has a standard error of 3.9%, which all methods share. If its boundaries resisted three times as much, r²SCAN would give 1140. At 5 of its 12 boundaries, in one method or more, a crystal's potential in the slab strays from its bulk's by over 0.15 eV somewhere, so the slab may be too short.", "r²SCAN": 542.0, "PBEsol": 475.0, "LAK": 608.0}, {"member": "Rh (fcc)", "note": "Its 24 boundaries' mean has a standard error of 1.9%, which all methods share. If its boundaries resisted three times as much, r²SCAN would give 180. The bulk's resistivity in LAK differs from r²SCAN's by +31%, and its volume by +5.7%.", "r²SCAN": 114.0, "PBEsol": 109.0, "LAK": 133.0}, {"member": "RhAl (CsCl type)", "note": "Its 13 boundaries' mean has a standard error of 6.2%, which all methods share. If its boundaries resisted three times as much, r²SCAN would give 1150. At 4 of its 13 boundaries, in one method or more, a crystal's potential in the slab strays from its bulk's by over 0.15 eV somewhere, so the slab may be too short. At 1 of its 13 boundaries the cell's grains are distorted to their middles, so a longer cell may give another value.", "r²SCAN": 497.0, "PBEsol": 483.0, "LAK": 535.0}, {"member": "Ru (hcp)", "note": "Its 24 boundaries' mean has a standard error of 2.5%, which all methods share. If its boundaries resisted three times as much, r²SCAN would give 290. The bulk's resistivity in LAK differs from r²SCAN's by +28%, and its volume by +3.9%. At 2 of its 24 boundaries, in one method or more, a crystal's potential in the slab strays from its bulk's by over 0.15 eV somewhere, so the slab may be too short.", "r²SCAN": 176.0, "PBEsol": 169.0, "LAK": 204.0}, {"member": "RuAl (CsCl type)", "note": "Its 23 boundaries' mean has a standard error of 2.8%, which all methods share. If its boundaries resisted three times as much, r²SCAN would give 480. At 2 of its 23 boundaries, in one method or more, a crystal's potential in the slab strays from its bulk's by over 0.15 eV somewhere, so the slab may be too short. At 2 of its 23 boundaries one functional or more finds a lower state with magnetic moments, but the structure and the resistance have no spin. In r²SCAN, taking a boundary's second atomic form where that is within 0.05 J/m² would lower the boundaries' part by 5%.", "r²SCAN": 244.0, "PBEsol": 234.0, "LAK": 271.0}, {"member": "TiSi2 (C54)", "note": "Its 13 boundaries' mean has a standard error of 3.4%, which all methods share. If its boundaries resisted three times as much, r²SCAN would give 714.", "r²SCAN": 388.0, "PBEsol": 383.0, "LAK": 376.0}, {"member": "W (bcc)", "note": "Its 14 boundaries' mean has a standard error of 2.2%, which all methods share. If its boundaries resisted three times as much, r²SCAN would give 476. At 1 of its 14 boundaries, in one method or more, a crystal's potential in the slab strays from its bulk's by over 0.15 eV somewhere, so the slab may be too short.", "r²SCAN": 238.0, "PBEsol": 225.0, "LAK": 286.0, "PBEsol+SOC": 256.0}, {"member": "WSi2 (C11b)", "note": "Its 13 boundaries' mean has a standard error of 18%, which all methods share. If its boundaries resisted three times as much, r²SCAN would give 6310. At 3 of its 13 boundaries over a quarter of the channels find none across at the same wavevector of the cell, so boundaries with no short repeat may resist quite differently. At 13 of its 13 boundaries, in one method or more, a crystal has few channels. In r²SCAN, taking a boundary's second atomic form where that is within 0.05 J/m² would raise the boundaries' part by 13%.", "r²SCAN": 2410.0, "PBEsol": 2150.0, "LAK": 2500.0, "PBEsol+SOC": 2110.0}]}]}